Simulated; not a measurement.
{"formula": "Ba3Gd2P4S16", "space_group": "Pbcn", "property": "the gap and the moments in a hybrid functional", "method": {"name": "a hybrid functional, starting from the crystal as relaxed in r²SCAN", "program": "dft", "settings": {"hybrid": "r2SCAN0"}, "run_in": "r²SCAN0", "as_run": ["The DFT code calculated the crystal as relaxed in r²SCAN, with no atom moved and in its magnetic order, in r²SCAN0, which has 25% exact exchange at every range, with the rest of exchange and correlation from r²SCAN."], "in_general": "Bands and any moments are made self-consistent in the hybrid from the ground state's magnetic order, with atoms held and without spin–orbit coupling. The less a crystal screens, the more exact exchange it needs. In our tests against 125 nonmagnetic solids' measured gaps, HSE06 was mostly nearer where PBE0 gave under 5 eV, which averaged 0.5 too wide. PBE0 was nearer above. Beyond 6.5 eV both fell short. The DFT code gives the levels and the moments, and our own scripts find the band edges among them."}, "notes": ["The DFT code calculated the crystal as relaxed in r²SCAN, with no atom moved and in its magnetic order, in r²SCAN0, which has 25% exact exchange at every range, with the rest of exchange and correlation from r²SCAN."], "values": {"band_gap_by_r²SCAN0_in_eV": 4.33}, "structure": {"cell": {"a": 19.313, "b": 10.374, "c": 12.767}, "sites": [["Ba", "4c", 0, 0.1173, 0.25], ["Ba", "8d", 0.2275, 0.2109, 0.608], ["Gd", "8d", 0.0737, 0.3718, 0.8876], ["P", "8d", 0.1033, 0.4959, 0.1399], ["P", "8d", 0.131, 0.0616, 0.9518], ["S", "8d", 0.0176, 0.3881, 0.1004], ["S", "8d", 0.0323, 0.118, 0.9146], ["S", "8d", 0.0694, 0.32, 0.6686], ["S", "8d", 0.1464, 0.0687, 0.1117], ["S", "8d", 0.1497, 0.1158, 0.3948], ["S", "8d", 0.1526, 0.434, 0.2684], ["S", "8d", 0.1682, 0.4938, 0.5152], ["S", "8d", 0.1922, 0.2058, 0.8872]], "relaxed_in": "r²SCAN", "starting_structure": "a measured one from the Crystallography Open Database"}, "notes_on_the_results": {"notes": ["Band gap (r²SCAN0): 4.33 eV, indirect, from Γ to a point near k = (0.08, 0.25, 0.17). At their nearest, the two edges' k-points lie 0.17 Å⁻¹ apart. The least direct gap is 4.37 eV, at Γ. r²SCAN's own gap is 2.59 eV, and direct. Here k is in the reciprocal axes of the conventional cell.", "Moments in r²SCAN0: Gd 7.02 (6.98 before) μB, with a net moment of 0.00 μB per formula unit."]}, "run_times": {"this_calculation": ["r²SCAN0 single point with band energies (100 atoms, 2 k-points, bands at 1 k-point, spin-polarised): 8.9 min on 32 vCPUs (AMD EPYC)."]}}